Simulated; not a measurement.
{"formula": "MgZrAu2Ga2", "space_group": "P-6m2", "property": "Bader charges", "method": {"name": "r²SCAN, with Bader's analysis of the density", "program": "our DFT code", "known_error": "In our tests on over 100 crystals, our DFT code's and VASP's mean charges of an element differed by 0.01 e in the median, and by about 0.3 e at most, in perchlorates, where our DFT code's match a calculation with all the electrons."}, "notes": ["A Bader charge is not an oxidation state: in a salt it's usually smaller, and in an alloy it also counts how the atoms share the space.", "Our own script averages the atoms' charges, and gives any maximum of the density on a bond between two like atoms of a non-metal or metalloid to those atoms.", "Electrons between the atoms, as in an electride, count as an atom's unless the density has a maximum there.", "The values leave out spin–orbit coupling."], "structure": {"cell": {"a": 4.403, "c": 6.486}, "sites": [["Mg", "1a", 0, 0, 0], ["Zr", "1b", 0, 0, 0.5], ["Au", "2h", "1/3", "2/3", 0.2404], ["Ga", "2i", "2/3", "1/3", 0.2861]], "relaxed_in": "r²SCAN", "starting_structure": "a calculated one, made by putting other elements into a structure from the Materials Project or the Crystallography Open Database and relaxing it with the learned potential PET-OMat"}, "values": {"mean_charges_e": {"Mg": 1.62, "Zr": 1.57, "Au": -1.45, "Ga": -0.14}, "mean_basin_volumes_Å3": {"Mg": 6.3, "Zr": 14.6, "Au": 26.6, "Ga": 17.4}}, "ground_state": {"method": "r²SCAN", "program": "our DFT code", "energy_above_hull_meV_per_atom": 8, "magnetic_order": "none"}, "run_times": {"this_property": ["Our DFT code, r²SCAN single point with Bader charges (6 atoms, 968 k-points): 22 s on 4 vCPUs (AMD EPYC)."]}}